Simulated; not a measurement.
{"formula": "Ca8RhZn2", "space_group": "C2/m", "property": "orbital make-up of the electronic states", "method": {"name": "r²SCAN, with Löwdin's projections of the states", "program": "our DFT code", "known_error": "In our tests on 61 crystals, our DFT code and VASP agreed within 0.05 eV on a centre and 1 point on a share nine times in ten, but another choice of orbitals often changes a share by 10 to 60% of itself, and typically moves a centre by 0.1 eV, or by 0.3 for an early metal's d and 0.7 for a metal's p."}, "notes": ["Our DFT code projects the states on free atoms' orbitals, made orthogonal by Löwdin's method, and our own script averages over energy, so counts and shares are approximate.", "A shell's centre is the mean energy of the middle 80% of its filled states, over all its element's atoms, and its marks are the means around their 10% and 90% points. Its count includes its share of the bonds, so a formally empty shell has one too.", "In our tests against measurement (in arXiv:1505.05245 and arXiv:2007.11150), r²SCAN put the d states of Zn and Cd 1.6 to 3.2 eV too high.", "Energies are from the Fermi level, and states are counted down to −12 eV, or −17 for Zn 3d. A shell may have gaps between its marks, so its centre is a mean and needn't be a level. Weight in a distant band can pull a mark far out, and the centre too.", "Densities of states are of both spins, and are converged to about 5%, except beside narrow peaks and in dips. Those at the Fermi level are averaged over about 0.1 eV, so beside a steep edge they take in its tail.", "The rest of the states lies in shells that aren't named, such as most elements' outer s, or in no orbital, as between the atoms. Most metals' empty p shells aren't projected on, so their neighbours' counts and shares take in part of that weight.", "The empty d shell of Ca is projected on for the shares, and not for the counts.", "The d shell of Ca is wide enough to take in part of the neighbours' states, so its weight at the Fermi level can be too high."], "structure": {"cell": {"a": 18.513, "b": 5.372, "c": 7.071, "beta": 108.02}, "sites": [["Ca", "4i", 0.0902, 0, 0.4159], ["Ca", "4i", 0.1556, 0, 0.9601], ["Ca", "4i", 0.2919, 0, 0.692], ["Ca", "4i", 0.4707, 0, 0.1991], ["Rh", "2a", 0, 0, 0], ["Zn", "4i", 0.3154, 0, 0.2825]], "relaxed_in": "r²SCAN", "starting_structure": "a calculated one from the Alexandria database"}, "values": {"filled_shells": {"Rh 4d": {"electrons_per_atom": 9.1, "centre_eV": -1.81, "lower_mark_eV": -2.1, "upper_mark_eV": -1.4}, "Zn 3d": {"electrons_per_atom": 10.0, "centre_eV": -7.03, "lower_mark_eV": -7.1, "upper_mark_eV": -7.0}}, "states_at_the_fermi_level_per_eV_per_atom": 0.95, "mean_states_per_eV_per_atom_in_ranges_from_the_fermi_level": {"−1.5 to 0 eV": 0.6, "−0.3 to 0 eV": 0.92, "0 to 0.3 eV": 1.0, "0 to 1.5 eV": 0.77}, "shares_at_the_fermi_level_percent": {"Ca 3d": 63, "Rh 4d": 2, "the rest": 35}, "states_at_the_fermi_level_per_eV_per_atom_of_its_element": {"Ca 3d": 0.82, "Rh 4d": 0.18, "Zn 3d": 0.005}}, "ground_state": {"method": "r²SCAN", "program": "our DFT code", "energy_above_hull_meV_per_atom": 57, "magnetic_order": "none"}, "notes_on_the_results": {"notes": ["Within 1.5 eV of the Fermi level the density of states, per eV and atom and averaged over about 0.1 eV, is highest (1.22) at the upper end of that range. Within 1.5 eV of the Fermi level it is lowest (0.43) at −0.95 eV."]}, "run_times": {"this_property": ["Our DFT code, r²SCAN single point with density of states, 2 runs (11 atoms, 294 k-points, 1,690-point k-mesh for the density of states): 68 to 81 s each on 16 vCPUs (AMD EPYC).", "Of these, the runs added for the analysis of the shells (methods run: r²SCAN) used 18 vCPU-minutes.", "Of these, the runs added for the analysis of the Fermi level (methods run: r²SCAN) used 22 vCPU-minutes.", "A calculation may also rest on runs that weren't added for it."]}}